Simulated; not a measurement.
{"formula": "CuNi4S8", "space_group": "F-43m", "property": "electric field gradients and quadrupole couplings", "method": {"name": "r²SCAN", "program": "our DFT code", "known_error": "In our tests on 74 crystals, none a known magnet or with a U, 83 quadrupole couplings lay typically 10% from the measured ones, but small ones can be far off, and in four salts with nearly degenerate d orbitals Fe's Mössbauer splittings were mostly 1.6 to 3 times too large."}, "notes": ["The gradients are for atoms at rest. Vzz is the tensor's principal value of largest size. A coupling is the size of eQVzz/h, for the isotope's tabulated quadrupole moment Q (Stone, IAEA, INDC(NDS)-0833, 2021). A site's number counts its element's sites in the structure's order.", "The gradient at Ni is less sure than the known error says. In our repeats of gradients over 0.3 × 10²¹ V/m² that passed our other checks, our DFT code's and VASP's sizes differed by over a quarter at 17 of 48 sites of Ni and 12 of 44 of Ir, against 4% of all others."], "caution": "Some of these results are doubtful; see the notes after them.", "values": {"sites": {"Cu": {"Vzz_1e21_V_per_m2": 0.0}, "Ni": {"Vzz_1e21_V_per_m2": -1.2, "asymmetry": 0.0, "isotope": "61Ni", "quadrupole_coupling_size_MHz": 4.71, "highest_NQR_line_MHz": 2.36}, "S1": {"Vzz_1e21_V_per_m2": -1.12, "asymmetry": 0.0, "Vzz_axis": "along ⟨111⟩ (towards a neighbouring Cu)", "isotope": "33S", "quadrupole_coupling_size_MHz": 1.87, "highest_NQR_line_MHz": 0.937}, "S2": {"Vzz_1e21_V_per_m2": -1.17, "asymmetry": 0.0, "Vzz_axis": "along ⟨111⟩", "isotope": "33S", "quadrupole_coupling_size_MHz": 1.96, "highest_NQR_line_MHz": 0.982}}}, "structure": {"cell": {"a": 9.47}, "sites": [["Cu", "4a", 0, 0, 0], ["Ni", "16e", 0.3774, 0.3774, 0.3774], ["S", "16e", 0.1364, 0.1364, 0.1364], ["S", "16e", 0.6138, 0.6138, 0.6138]], "relaxed_in": "r²SCAN", "starting_structure": "a calculated one from the Alexandria database"}, "ground_state": {"method": "r²SCAN", "program": "our DFT code", "energy_above_hull_meV_per_atom": 52, "magnetic_order": "ferromagnetic", "kind_of_order_is_decided_in_this_method": false}, "notes_on_the_results": {"notes": ["The run for the nuclei lost most of the crystal's weak moments, so its values aren't those of the magnetic state.", "By Löwdin's projections, S1's p orbital along the axis of Vzz holds 1.57 electrons, and the two across it 1.52 each on average; S2's p orbital along the axis of Vzz holds 1.50 electrons, and the two across it 1.47 each on average. These counts move charge from anions to cations, so they compare only between sites with like neighbours, and to about 0.03 electron. In our tests an imbalance of under 0.2 electron followed the gradient poorly.", "At Ni, a coarser mesh of k-points may change the gradient by up to a quarter, or by 0.04 × 10²¹ V/m² where it is small.", "The remaining notes are on the crystal's structure and ground state.", "The magnetic order is undecided, since the lowest states are too close to rank with confidence. DFT often gives a metal weak moments that the real one lacks, so this one's may not be real."]}, "run_times": {"this_property": ["Our DFT code, r²SCAN single point with electric field gradients (13 atoms, 1,024 k-points, spin-polarised): 48 s on 16 vCPUs (AMD EPYC).", "Our DFT code, r²SCAN single point with electric field gradients (13 atoms, 432 k-points, spin-polarised): 77 s on 4 vCPUs (AMD EPYC).", "Our DFT code, r²SCAN single point (13 atoms, 432 k-points, spin-polarised): 86 s on 4 vCPUs (AMD EPYC).", "Together these used 24 vCPU-minutes."]}}